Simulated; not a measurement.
{"formula": "BaHg2F8", "space_group": "I422", "property": "refractive index and optical absorption", "method": {"name": "r²SCAN by independent particles, moved to HSE06's gap, without excitons, local fields, phonons or spin–orbit coupling", "program": "dft", "known_error": "We have no test on magnets, and in our tests on 54 other crystals with direct gaps over 1.2 eV, it missed the refractive index measured below the gap by 3% on average."}, "notes": ["Spin–orbit coupling, which is left out, narrows the band gap by an estimated 0.08 eV, and may move the onsets by as much.", "The onsets share the error of HSE06's gap. We have no test on such magnets, and in our tests on 44 magnetic insulators of 3d metals HSE06 missed the measured gap by 0.7 eV on average.", "The remaining notes are on the crystal's structure and ground state.", "r²SCAN can choose the wrong magnetic order, or give one to a crystal that really has none."], "caution": "Some of these results are doubtful; see the notes after them.", "structure": {"cell": {"a": 5.658, "c": 12.501}, "sites": [["Ba", "2a", 0, 0, 0], ["Hg", "4d", 0, 0.5, 0.25], ["F", "16k", 0.1859, 0.3047, 0.8598]], "relaxed_in": "r²SCAN", "starting_structure": "a calculated one from the Alexandria database"}, "values": {"refractive_index_at_long_wavelengths": 1.69, "electronic_permittivity": 2.85, "refractive_index_at_589_nm": 1.77, "refractive_index_at_589_nm_by_polarisation": {"across c": 1.72, "along c": 1.87}, "birefringence_at_long_wavelengths": 0.105, "birefringence_at_589_nm": 0.153, "abbe_number": null, "onset_of_direct_absorption_at_1_per_μm_eV": 2.38, "onset_above_band_gap_eV": 0.03, "onset_of_direct_absorption_at_10_per_μm_eV": 3.67, "direct_absorption_at_589_nm_per_μm": 0, "efficiency_of_an_ideal_solar_cell_0.5_μm_thick_by_direct_absorption_percent": 3.0}, "ground_state": {"method": "r²SCAN", "program": "dft", "energy_above_hull_meV_per_atom": 18, "magnetic_order": "antiferromagnetic", "kind_of_order_is_decided_in_this_method": false}, "notes_on_the_results": {"notes": ["Every transition is moved up by 1.31 eV, which makes the least direct gap 2.38 eV, as in HSE06. The band gap in HSE06 is 2.35 eV, and without phonons nothing is absorbed between the two.", "The transition across r²SCAN's least direct gap is forbidden or nearly so: its Kane energy 2|p|²/m is under 0.01 eV. The first transition at that point whose mean Kane energy is 1 eV or more lies 2.97 eV higher.", "Up to 9 eV, the mean ε₂, smoothed by 0.1 eV, has peaks of 0.34 at 2.4 eV, 2.0 at 4.1 eV, 6.2 at 5.3 eV and 1.2 at 9.0 eV.", "The mean index doesn't rise from 656 nm to 486, where it is 1.75 and 1.73, so it has no Abbe number.", "The mean indices, the absorption, its onsets and the efficiency are from n and k averaged over the three principal polarisations, whose permittivities are the eigenvalues of the complex tensor. The electronic permittivity is the mean of those eigenvalues in the static limit, and so needn't be the mean index squared.", "Sunlight (AM1.5G) offers 8.2 mA/cm² above the band gap of 2.35 eV, of which a film 500 nm thick on a mirror, with no reflection at its front, absorbs 1.6. With only the radiative loss of a perfect absorber with that gap, a film's efficiency would be 3.0%. That is as uncertain as the absorption near the edge.", "The shift exceeds the gap that it corrects, so the strength of the absorption near the edge is uncertain. Where that absorption is strong, the index is uncertain too, even at long wavelengths. In a magnet one shift for all transitions is crude, and those within an ion's own shell, which colour many such crystals, are missing. If p, d or f levels of Hg form a band edge, spin–orbit coupling mixes them, which can brighten a weak or forbidden transition, though not one that parity forbids.", "The remaining notes are on the crystal's structure and ground state.", "Another structure of this formula, one built by analogy with a form of BaSc₂F₈, in space group C2, lies 17 meV per atom below the crystal.", "The magnetic order is undecided, since the lowest states are too close to rank with confidence.", "The gap depends on the order: in r²SCAN and on the same k-points, another state, with a net moment of 2.0 μB per formula unit, has a gap that is 0.11 eV narrower.", "At its size, the gap in r²SCAN is typically 20 to 40% too narrow, by our tests, and can be under half the real one."]}, "run_times": {"this_property": ["HSE06 single point with band energies (22 atoms, 16 k-points, bands at 5 k-points, spin-polarised): 2.2 min on 16 vCPUs (Intel Xeon).", "r²SCAN single point with independent-particle optics (22 atoms, 100 k-points, 50-point k-mesh for the optics, 195 bands, k·p interpolation between the k-points, spin-polarised): 56 s on 16 vCPUs (Intel Xeon).", "r²SCAN single point with independent-particle optics (22 atoms, 100 k-points, 1 k-point for the optics, 41 empty bands, spin-polarised): 69 s on 16 vCPUs (Intel Xeon).", "Together these used 68 vCPU-minutes."]}}